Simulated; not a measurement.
{"formula": "CdCl2", "space_group": "R-3m", "property": "an insulator's quasiparticle gap, with spin–orbit coupling", "method": {"name": "G₀W₀ with spin–orbit coupling, starting from the crystal as relaxed in r²SCAN+rVV10", "program": "dft", "run_in": "G₀W₀ with spin–orbit coupling", "as_run": ["G₀W₀ from r²SCAN, by the DFT code, on the structure that r²SCAN+rVV10 relaxed in the DFT code, with the screening's full dependence on frequency and without phonons. Each band edge is then moved as spin–orbit coupling moves it in r²SCAN."], "by_quantity": ["band gap, least direct gap: G₀W₀ from r²SCAN, plus r²SCAN's shift by spin–orbit coupling"], "in_general": "One step of many-body perturbation theory corrects the band edges, usually r²SCAN's. With elements beyond Ni, each then moves as spin–orbit coupling moves it in r²SCAN. Excitons and phonons are left out. On 23 heavy-atom crystals it missed measured gaps by 0.2 eV on average and 0.9 at worst, mostly too wide. Beyond those, CsF's was 0.8 too narrow. Copper's filled d levels make gaps about 1 eV too narrow, probably partly because our basis is incomplete. The DFT code calculates the quasiparticle levels, and r²SCAN's with and without the coupling. Our own scripts extrapolate the first in plane waves and k-points, interpolate them onto the crystal's denser bands, and add the coupling's effect.", "caveats": ["No parameter was fitted to measurement, but r²SCAN is G₀W₀'s usual start here because it came nearest to measured gaps in tests, which may have included this crystal."]}, "notes": ["G₀W₀ from r²SCAN, by the DFT code, on the structure that r²SCAN+rVV10 relaxed in the DFT code, with the screening's full dependence on frequency and without phonons. Each band edge is then moved as spin–orbit coupling moves it in r²SCAN."], "values": {"band_gap_by_G₀W₀_plus_r²SCAN's_shift_by_spin–orbit_coupling_in_eV": 5.93, "least_direct_gap_by_G₀W₀_plus_r²SCAN's_shift_by_spin–orbit_coupling_in_eV": 6.11, "excess_of_the_least_direct_gap_over_the_band_gap_by_G₀W₀_plus_r²SCAN's_shift_by_spin–orbit_coupling_in_eV": 0.18}, "structure": {"cell": {"a": 3.833, "c": 17.451}, "sites": [["Cd", "3a", 0, 0, 0], ["Cl", "6c", 0, 0, 0.2511]], "relaxed_in": "r²SCAN+rVV10", "starting_structure": "a measured one from the Crystallography Open Database"}, "notes_on_the_results": {"notes": ["Band gap in G₀W₀, with spin–orbit coupling: 5.93 eV, indirect, from the zone-boundary point k = (0, 0.5, 1) to Γ. The least direct gap is 6.11 eV, at Γ. Here k is in the reciprocal axes of the conventional cell. Without the coupling the band gap is 5.94 eV. The steps and the error that follow are of that gap.", "In r²SCAN without rVV10, G₀W₀'s two edge states lie 4.16 eV apart. With bare exact exchange in place of r²SCAN's exchange and correlation they would lie 12.2 eV apart, so screening takes back 6.2 eV. The quasiparticles' weights Z are 0.79 at the top and 0.84 at the bottom.", "Convergence: 108 k-points, with the screening and the empty bands cut off at 100 eV, give an unconverged 5.72 eV. Extrapolating the mesh, from 32 and 108 points, changes that by −0.01 eV. Extrapolating the basis, by runs with harder PAW files and cutoffs of up to 400 eV on a coarser mesh, and by a remainder that is fitted to higher cutoffs in small cells, changes it by +0.23 eV. The numerical error is about ±0.06 eV, mostly from the basis."], "on_the_method": {"caveats": ["The numerical error is about ±0.06 eV, mostly from the basis."], "uncertainty_of_the_calculation": {"band gap": "0.06 eV"}}}, "run_times": {"this_calculation": ["G₀W₀@r²SCAN quasiparticle energies with their ground state, 6 runs (3 atoms): from 10 s (2×2×2 k-mesh, 185 bands, 100 eV screening cutoff) to 3.8 min (2×2×2 k-mesh, 1,361 bands, 400 eV screening cutoff) on 4 vCPUs (AMD EPYC), summing to 9.4 min.", "r²SCAN+rVV10 single point with band energies (3 atoms, 196 k-points, bands at 14 k-points): 3 s on 4 vCPUs (AMD EPYC).", "r²SCAN single point, 2 runs (3 atoms): 2 s (196 k-points) and 2 s (500 k-points) on 4 vCPUs (AMD EPYC).", "r²SCAN single point with band energies, 2 runs (3 atoms, 196 k-points): 2 s (bands at 98 k-points) and 2 s (bands at 9 k-points) on 4 vCPUs (AMD EPYC).", "r²SCAN+SOC single point with band energies (3 atoms, 196 k-points, with a search for the band edges over many further k-points): 26 s on 4 vCPUs (AMD EPYC).", "Together these used 40 vCPU-minutes."]}}